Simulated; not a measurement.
{"formula": "Bi6GaO12", "space_group": "R-3", "property": "magnetic moments under pressure", "method": {"name": "r²SCAN, from cells of slightly less and more volume with the shape and atoms relaxed, at 0 K", "program": "dft", "known_error": "In our tests of r²SCAN on three strongly magnetic metals, the net moment's fall with pressure was within 12% of the measured one in two of them, but three times too small in YFe₂, and in 29 crystals whose d ln m/d ln V was 1 or more, another meta-GGA found no magnetic order in half, and typically differed by a factor of two in the rest."}, "notes": ["The values leave out spin–orbit coupling.", "The remaining notes are on the crystal's structure and ground state.", "Without a U, r²SCAN can turn an insulating oxide or halide with moments into a metal.", "r²SCAN can give a metal moments that are too large, or that the real one lacks, and can choose the wrong order."], "caution": "Some of these results are doubtful; see the notes after them.", "values": {"log_moment_slope_with_log_volume": null, "hydrostatic_bulk_modulus_GPa": 103}, "structure": {"cell": {"a": 10.014, "c": 9.49}, "sites": [["Bi", "18f", 0.0525, 0.2554, 0.6674], ["Ga", "3a", 0, 0, 0], ["O", "18f", 0.0398, 0.2121, 0.3862], ["O", "18f", 0.0486, 0.1912, 0.8896]], "relaxed_in": "r²SCAN", "starting_structure": "a calculated one from the Alexandria database"}, "ground_state": {"method": "r²SCAN", "program": "dft", "energy_above_hull_meV_per_atom": 141, "magnetic_order": "ferromagnetic", "kind_of_order_is_decided_in_this_method": false}, "notes_on_the_results": {"notes": ["With 2% less and more volume (steps of 0.02 in ln V), and the shape and atoms relaxed, in the same magnetic order, the pressure changes by +2.37 and −1.76 GPa, which is a bulk modulus of 103 GPa. Each 1% of volume changes a by 0.25% and c by 0.49%.", "The integral of the spin density's size, which is 0.10 μB per atom, changes by −20.28% when squeezed and by +56.35% when stretched. Those make no single slope, as where the spin state changes. The squeezed side alone gives a d ln m/d ln V of 10.14 and the stretched side 28.18, and neither counts as a result.", "Its elastic constants didn't settle whether the structure is mechanically stable, and these results are for it with its symmetry kept.", "The remaining notes are on the crystal's structure and ground state.", "The magnetic order is undecided, since the lowest states are too close to rank with confidence.", "By the formula's charges, its Bi has a partly filled s shell, so in the real crystal those ions may split into two valences, and have no moments. In our tests the lowest forms of BaBiO₃, SrBiO₃ and BiO₂ had two Bi sites and no moments."]}, "run_times": {"this_property": ["r²SCAN relaxation in a fixed cell, 5 runs (19 atoms, 325 k-points, spin-polarised): from 36 s (4 steps) to 2.2 min (7 steps) on 16 vCPUs, summing to 6.5 min."]}}